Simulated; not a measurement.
{"title": "Further dissociation, on bare Co(0001): first AlMe₃ monomer dissociates at its bond to Me; and in this step the fragment gives Me to the face", "sort": "further dissociation", "process": "Steps of this sort occur in chemical vapour and atomic layer deposition. These molecules and this surface are one of many combinations that were calculated for comparison, and need not be a working process.", "equation": "AlMe₂* → AlMe* + Me*", "notation": "A star marks what is bound to the surface. Me is methyl.", "surface": "bare Co(0001), carrying the product of AlMe₃ → AlMe₂* + Me*. Its Al atom is bonded to three Co of the face's own", "molecules": ["AlMe₃, trimethylaluminium (TMA)"], "series": [{"series": "on several surfaces: first AlMe₃ monomer dissociates at its bond to Me; and in this step the fragment gives Me to the face", "what_changes": "the surface", "here": "bare Co(0001)"}, {"series": "on bare Co(0001): AlMe₃ monomer loses one Me after another, the first as it arrives from the gas", "what_changes": "the number of ligands already lost", "here": 1}], "method": {"slab": "The slab was cut from the bulk crystal, with 4 atomic layers. The lowest 2 are held at the bulk's places. The cell has r²SCAN+rVV10's own lattice constants. For this record DFT relaxed all but the 32 held atoms of the slab's 77 (AlCo₆₄C₃H₉), in a periodic cell of 9.85 by 9.85 Å at 120° (0.84 nm²) that is 22.5 Å high.", "dft": "Plane-wave PAW DFT in our DFT code, with a cutoff of 510 eV (around which the plane waves fade out), a 3×3 mesh of k-points shifted from Γ by 0.5 and 0.5 of a step, Gaussian smearing of 0.2 eV and a dipole correction. Structures were converged on r²SCAN+rVV10's own forces, to 0.03 eV/Å unless a doubt says otherwise, by our optimiser, in which a learned potential only chooses the next point. Each energy is then a single point with a search for lower electronic states, magnetic ones included. That search keeps the metal's magnetic order.", "search": "Paths were searched with the potential PET-OMat (PET-OMat-S 1.0, learned from PBE with spin), with D3(BJ) added. From 6 choices of reacting atoms it relaxed 223 poses with the bonds half made, tried to climb from 32 of them to saddles, and drove the bonds from 20 other starts, and found 29 paths, repeats included. The choices were of these sorts: towards a Co atom bonded to one Al and nine Co; towards a Co atom bonded to one C and nine Co; towards a Co atom bonded to nine Co. A second learned potential made 155 further searches for saddles. The path that is given began as the second potential's proposal. 7 of the lowest paths were then tried in DFT. The record gives one that runs downhill from the gas if there is one, and otherwise the lowest, preferring those without side reactions. Each saddle has a negative curvature in DFT, and was followed down on both sides. A lower path, or another reaction altogether, may exist.", "zero_point_terms": "They are harmonic, from the vibrations of 12 atoms at and around the reacting bonds, with all the others held. Each is for r²SCAN+rVV10's own states, and needn't suit a method whose value is between others."}, "known_errors": ["This sort of step hasn't been checked against measurements. Where 17 of our saddles' energies from the gas were set against experiments, mostly for small molecules on silicon and metals, r²SCAN+rVV10 was off by 0.38 eV on average (70% of their mean size), and too low in 16. On the same structures the error was 0.30 eV (55%) in rev-vdW-DF2, 0.28 eV (51%) in RPBE.", "In 97 random steps of this kind, searched with one potential, a second search with twice the tries found a path more than 0.1 eV lower, or one with no barrier, in 16, where barriers averaged 0.9 eV. Three slower ones hadn't ended, and neither search can find a mechanism that wasn't among its routes.", "On our structures, mostly of non-metals, VASP's single points repeated 133 of r²SCAN+rVV10's barriers to 0.008 eV on average (1% of their mean size), and 159 reaction energies to 0.012 eV (1%). A finer k-mesh moved such values by under 0.01 eV on average (under 1%), and by 0.17 eV at most.", "Energies are electronic ones, extrapolated to no smearing, with no zero-point, thermal or entropy terms and no spin–orbit coupling. They hold for this slab and coverage, and the slab's size wasn't varied for this case."], "reacting_bonds": {"site_and_mechanism": "towards a Co atom bonded to one Al and nine Co", "bonds_to_break": ["Al65–C74"], "pairs_that_the_search_drew_together": ["C74–Co52"]}, "outcome": "One saddle was found on the path.", "values": [{"quantity": "barrier", "definition": "The energy of the saddle less that of the path's start. In rev-vdW-DF2 and RPBE, another of the path's saddles or minima gives a larger value, which is the one given.", "eV": {"r²SCAN+rVV10": 0.09, "rev-vdW-DF2": 0.09, "RPBE": 0.26}, "agreement": "The slab's 2 methods with dispersion span 0.00 eV.", "zero_point_term_to_add_eV": {"r²SCAN+rVV10": 0.0}}, {"quantity": "reverse barrier", "definition": "The energy of the saddle less that of the path's end.", "eV": {"r²SCAN+rVV10": 0.51, "rev-vdW-DF2": 0.53, "RPBE": 0.47}, "agreement": "The slab's 2 methods with dispersion span 0.02 eV, or 4% of r²SCAN+rVV10's value.", "zero_point_term_to_add_eV": {"r²SCAN+rVV10": 0.02}}, {"quantity": "reaction energy", "definition": "The energy of the path's end less that of the surface before the step. It's negative where the step releases energy. The product is the minimum in which this path ends, and may not be the lowest.", "eV": {"r²SCAN+rVV10": -0.45, "rev-vdW-DF2": -0.45, "RPBE": -0.21}, "zero_point_term_to_add_eV": {"r²SCAN+rVV10": -0.01}}, {"quantity": "reaction energy to the lowest product found", "definition": "The same equation's energy, to the lowest product of a separate search over sites and conformers, which a learned potential proposed and DFT relaxed. No path to that product was calculated. This case's series take this value. Its route or site, before it relaxed: towards a Co atom bonded to one Al and nine Co. In it Al65 is bonded to C66, Co58, Co53 and Co54; C74 is bonded to H76, H77, H75, Co51, Co63 and Co52.", "eV": {"r²SCAN+rVV10": -0.55, "rev-vdW-DF2": -0.46, "RPBE": -0.26}}], "rate_constants": {"about": "log₁₀ of rates in s⁻¹ over one saddle at one site, by harmonic transition-state theory. Each takes its method's energies, and r²SCAN+rVV10's quantum vibrations of the atoms that the zero-point terms cover, with those under 50 cm⁻¹ raised to that. The spread is that of the methods with dispersion. It isn't the whole error, since tunnelling, other paths, anharmonic motion and the other atoms' entropy are left out. None is given where a barrier is too low for the theory, or from a molecule that the method binds by under 3kT. They haven't been checked against measurements, and aren't rates of growth or etching.", "tables": [{"of": "From the path's start over the saddle. In RPBE another saddle or minimum gives a larger rise, so there the step is probably slower.", "rates": [{"celsius": 100, "log10_per_second": {"r²SCAN+rVV10": 10.6, "rev-vdW-DF2": 11.0, "RPBE": 9.3}, "spread_in_decades": 0.4}, {"celsius": 200, "log10_per_second": {"r²SCAN+rVV10": 10.9, "rev-vdW-DF2": 11.2, "RPBE": 9.8}, "spread_in_decades": 0.3}, {"celsius": 300, "log10_per_second": {"r²SCAN+rVV10": 11.0, "rev-vdW-DF2": 11.3, "RPBE": 10.2}, "spread_in_decades": 0.3}, {"celsius": 400, "log10_per_second": {"r²SCAN+rVV10": 11.1, "rev-vdW-DF2": 11.4, "RPBE": 10.4}, "spread_in_decades": 0.3}]}, {"of": "Backwards from the path's end over the saddle.", "rates": [{"celsius": 100, "log10_per_second": {"r²SCAN+rVV10": 5.4, "rev-vdW-DF2": 5.0, "RPBE": 5.8}, "spread_in_decades": 0.4}, {"celsius": 200, "log10_per_second": {"r²SCAN+rVV10": 6.9, "rev-vdW-DF2": 6.6, "RPBE": 7.2}, "spread_in_decades": 0.3}, {"celsius": 300, "log10_per_second": {"r²SCAN+rVV10": 7.9, "rev-vdW-DF2": 7.7, "RPBE": 8.2}, "spread_in_decades": 0.2}, {"celsius": 400, "log10_per_second": {"r²SCAN+rVV10": 8.6, "rev-vdW-DF2": 8.4, "RPBE": 8.8}, "spread_in_decades": 0.2}]}]}, "states": {"about": "All of these are r²SCAN+rVV10's, unless a key names another method. An atom's number is its place in the cell, and a bonded neighbour is any atom within about 1.3 times the sum of the covalent radii, which at a saddle can be a mere contact. Energies count from the surface before the step, with any arriving gas far away. An imaginary wavenumber is from DFT's curvature along a direction that the optimiser's model gave, so its size is a lower limit. Bader's charges are left out where their basins were doubtful, and on a slab with covalent bonds between like atoms, where their signs can mislead. Löwdin's are on another scale, and are too positive by the electrons that their orbitals miss, as their mean shows. Atoms' moments are Hirshfeld's. A d band's centre is taken from 10 eV below the Fermi level to 5 eV above. The dipole is the whole cell's, and is positive where its positive end is on top.", "in_order": [{"state": "the surface before the step", "is": "a minimum", "energy_eV": 0.0, "lengths_Å": {"Al65–C74": 1.97, "C74–Co52": 3.81}, "bonded_neighbours_Å": {"Co52": "9 Co at 2.38 to 2.48, Al65 2.56", "Al65": "C74 1.97, C66 1.98, Co53 2.54, Co52 2.56, Co56 2.68", "C74": "H77 1.09, H76 1.10, H75 1.10, Al65 1.97"}, "loewdin_charges_e": {"Co52": 0.24, "Al65": 0.35, "C74": -0.83, "mean of all atoms": 0.2}, "moments_muB": {"cell": 114.56, "Co52": 1.67, "Al65": -0.07, "C74": -0.01}, "work_function_eV": 4.56, "d_band_centres_from_the_fermi_level_eV": {"Co52": -1.77}, "cell's_moment_by_method_muB": {"r²SCAN+rVV10": 114.6, "rev-vdW-DF2": 105.6, "RPBE": 106.6}, "dipole_e_Å": 0.28}, {"state": "the path's start", "is": "a minimum", "energy_eV": -0.03, "lengths_Å": {"Al65–C74": 2.01, "C74–Co52": 2.54}, "bonded_neighbours_Å": {"Co52": "9 Co at 2.47 to 2.53, Al65 2.53", "Al65": "C66 1.96, C74 2.01, Co51 2.47, Co56 2.53, Co52 2.53", "C74": "H75 1.10, H76 1.10, H77 1.10, Al65 2.01"}, "bader_charges_e": {"Co52": 0.01, "Al65": 2.15, "C74": -0.73}, "loewdin_charges_e": {"Co52": 0.36, "Al65": 0.3, "C74": -0.84, "mean of all atoms": 0.2}, "moments_muB": {"cell": 114.57, "Co52": 1.76, "Al65": -0.09, "C74": -0.01}, "work_function_eV": 4.42, "dipole_e_Å": 0.34, "other_bonds_since_the_reactants": "Co51–Al65 formed, and Co53–Al65 parted"}, {"state": "the saddle", "is": "a saddle", "energy_eV": 0.06, "lengths_Å": {"Al65–C74": 2.21, "C74–Co52": 2.2}, "imaginary_wavenumber_per_cm": 87, "bonded_neighbours_Å": {"Co52": "C74 2.20, Al65 2.35, 9 Co at 2.42 to 2.54", "Al65": "C66 1.95, C74 2.21, Co52 2.35, Co56 2.43, Co51 2.47", "C74": "H75 1.10, H76 1.10, H77 1.11, Co52 2.20, Al65 2.21"}, "bader_charges_e": {"Co52": -0.15, "Al65": 2.04, "C74": -0.57}, "loewdin_charges_e": {"Co52": 0.36, "Al65": 0.21, "C74": -0.84, "mean of all atoms": 0.2}, "moments_muB": {"cell": 114.59, "Co52": 1.58, "Al65": -0.11, "C74": 0.0}, "work_function_eV": 4.2, "dipole_e_Å": 0.45, "other_bonds_since_the_reactants": "Co51–Al65 formed, and Co53–Al65 parted"}, {"state": "the path's end", "is": "a minimum", "energy_eV": -0.45, "lengths_Å": {"Al65–C74": 4.91, "C74–Co52": 2.15}, "bonded_neighbours_Å": {"Co52": "C74 2.15, 9 Co at 2.42 to 2.49", "Al65": "C66 1.95, Co50 2.41, Co55 2.41, Co51 2.42", "C74": "H75 1.11, H77 1.11, H76 1.11, Co52 2.15, Co49 2.15, Co53 2.16"}, "bader_charges_e": {"Co52": 0.12, "Al65": 1.83, "C74": -0.47}, "loewdin_charges_e": {"Co52": 0.35, "Al65": 0.0, "C74": -0.91, "mean of all atoms": 0.2}, "moments_muB": {"cell": 114.39, "Co52": 1.75, "Al65": -0.15, "C74": 0.01}, "work_function_eV": 4.07, "dipole_e_Å": 0.5, "other_bonds_since_the_reactants": "Co49–C74, Co50–Al65, Co51–Al65, Co53–C74 and Co55–Al65 formed, and Co52–Al65, Co53–Al65 and Co56–Al65 parted"}]}, "structures": {"about": "Positions in Å of the reacting groups and the atoms that hold them, with the vacuum along +z. The slab is periodic in its plane, so two bonded atoms may be printed a cell apart. The minima and saddles are r²SCAN+rVV10's.", "the path's start": "Co49 -3.68 9.28 11.95; Co50 -0.01 2.85 11.98; Co51 -1.22 4.96 11.96; Co52 -2.47 7.12 12.18; Co53 -1.22 9.24 11.98; Co55 1.21 4.99 12.00; Co56 0.02 7.11 11.96; Al65 -1.04 6.22 14.07; C66 0.00 5.54 15.58; C74 -2.55 7.38 14.71; H75 -3.16 6.74 15.35; H76 -2.02 8.11 15.33; H77 -3.25 7.98 14.11", "the saddle": "Co49 -3.66 9.26 12.01; Co50 -0.01 2.85 11.98; Co51 -1.23 4.97 11.98; Co52 -2.49 7.15 12.17; Co53 -1.20 9.25 11.97; Co55 1.21 4.98 12.00; Co56 0.04 7.11 11.96; Al65 -1.16 6.44 13.96; C66 -0.71 6.02 15.81; C74 -2.78 7.92 14.21; H75 -3.37 7.29 14.90; H76 -1.99 8.40 14.82; H77 -3.44 8.79 14.01", "the path's end": "Co49 -3.66 9.26 12.04; Co50 0.00 2.82 11.99; Co51 -1.25 4.99 12.00; Co52 -2.46 7.12 12.06; Co53 -1.23 9.23 12.05; Co55 1.24 4.99 11.99; Co56 0.03 7.07 11.98; Al65 0.01 4.25 13.93; C66 0.02 4.26 15.87; C74 -2.46 8.54 13.68; H75 -2.47 7.52 14.12; H76 -1.57 9.05 14.09; H77 -3.34 9.07 14.10"}, "run_times": ["search for the lowest product with the learned potential PET-OMat and D3(BJ), 2 runs (77 atoms): 157 to 176 s each on 16 vCPUs (AMD EPYC, Intel Xeon).", "first guesses at the step's saddles with the learned potential PET-OMat and D3(BJ), 2 runs (77 atoms): 142 to 242 s each on 16 vCPUs (AMD EPYC, Intel Xeon).", "relaxations with a learned potential, and not DFT, 2 runs (77 atoms): 26 to 42 s each on one shared H100.", "checks of the proposed structures with the learned potential PET-OMat and D3(BJ), 3 runs (77 atoms): 18 to 68 s each on 8 vCPUs (AMD EPYC).", "r²SCAN+rVV10 relaxation in our DFT code, with the learned potential PET-OMat choosing the steps, 10 runs (64 to 77 atoms): 413 to 1,138 s each on 16 vCPUs (AMD EPYC, Intel Xeon).", "r²SCAN+rVV10 single point in our DFT code, with a search for lower electronic states, 13 runs (64 to 77 atoms): 298 to 820 s each on 16 vCPUs (AMD EPYC, Intel Xeon).", "r²SCAN+rVV10 relaxation of a molecule in our DFT code, with the learned potential PET-MAD choosing the steps (13 atoms): 20 s on 8 vCPUs (AMD EPYC).", "r²SCAN+rVV10 single point of a molecule in our DFT code, with a search for lower electronic states (13 atoms): 33 s on 8 vCPUs (AMD EPYC).", "search for the step's paths with the learned potential PET-OMat and D3(BJ) (77 atoms): 1,135 s on 16 vCPUs (AMD EPYC).", "searches for saddles and their ends with a learned potential, and not DFT, 3 runs (77 atoms): 30 to 80 s each on one shared H100.", "turning groups about their bonds, with no energies: 2 s on 4 vCPUs (AMD EPYC).", "r²SCAN+rVV10 search for saddles and their ends in our DFT code, with the learned potential PET-OMat choosing the steps (77 atoms): 5,878 s on 16 vCPUs (AMD EPYC).", "rev-vdW-DF2 single point in our DFT code, with a search for lower electronic states, 2 runs (77 atoms): 164 to 292 s each on 16 vCPUs (AMD EPYC, Intel Xeon).", "RPBE single point in our DFT code, with a search for lower electronic states, 2 runs (77 atoms): 171 to 562 s each on 16 vCPUs (AMD EPYC, Intel Xeon).", "rev-vdW-DF2 single points on 3 structures in our DFT code, with a search for lower electronic states (77 atoms): 522 s on 16 vCPUs (AMD EPYC).", "RPBE single points on 3 structures in our DFT code, with a search for lower electronic states (77 atoms): 924 s on 16 vCPUs (Intel Xeon).", "r²SCAN+rVV10 force constants by finite differences in our DFT code, 4 runs (77 atoms): 2,232 to 5,624 s each on 16 vCPUs (AMD EPYC, Intel Xeon, Intel Xeon 6975P-C)."]}